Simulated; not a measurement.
{"formula": "Ba2Ca2P2Se", "space_group": "I4/mmm", "property": "band gap under pressure", "method": {"name": "r²SCAN+rVV10, from cells of slightly less and more volume with the shape and atoms relaxed, at 0 K", "program": "dft", "known_error": "In our tests of r²SCAN on nine mostly stiff crystals without moments, the gap's dE/d ln V was on average 1.0 eV from the measured one and its dE/dP 7 meV per GPa, though a soft crystal's error per GPa can be many times that."}, "caution": "Some of these results are doubtful; see the notes after them.", "values": {"gap_slope_with_pressure_meV_per_GPa": -53.4, "gap_slope_with_log_volume_eV": 2.16, "least_direct_gap_slope_with_log_volume_eV": 1.69, "hydrostatic_bulk_modulus_GPa": 40.5}, "structure": {"cell": {"a": 5.207, "c": 16.902}, "sites": [["Ba", "4e", 0, 0, 0.1854], ["Ca", "4c", 0, 0.5, 0], ["P", "4e", 0, 0, 0.3754], ["Se", "2a", 0, 0, 0]], "relaxed_in": "r²SCAN+rVV10", "starting_structure": "a guess, made by putting other elements into a structure that a learned potential had relaxed, and scaling its cell"}, "ground_state": {"method": "r²SCAN+rVV10", "program": "dft", "energy_above_hull_meV_per_atom": 349, "band_gap_eV": 0.64, "magnetic_order": "none"}, "notes_on_the_results": {"notes": ["With 2% less and more volume (steps of 0.02 in ln V), and the shape and atoms relaxed, the pressure changes by +0.84 and −0.78 GPa, which is a bulk modulus of 40.5 GPa. Each 1% of volume changes a by 0.34% and c by 0.33%.", "The r²SCAN+rVV10 gap changes by −45 meV when squeezed and by +42 meV when stretched, so dE/d ln V is 2.16 eV and dE/dP is −53.4 meV per GPa.", "The least direct gap changes by −35 meV when squeezed and by +33 meV when stretched, so its dE/d ln V is 1.69 eV and its dE/dP is −41.7 meV per GPa.", "Its elastic constants didn't settle whether the structure is mechanically stable, and these results are for it with its symmetry kept.", "The remaining notes are on the crystal's structure and ground state.", "At its size, the gap in r²SCAN+rVV10 is typically 20 to 40% too narrow, by our tests, and can be under half the real one."]}, "run_times": {"this_property": ["r²SCAN+rVV10 relaxation in a fixed cell, 5 runs (7 atoms, 147 k-points): from 9 s (1 step) to 23 s (4 steps) on 4 vCPUs (AMD EPYC), summing to 78 s.", "r²SCAN+rVV10 single point with band energies, 3 runs (7 atoms, 100 k-points): from 8 s to 11 s (both of those: bands at 31 k-points) on 4 vCPUs (AMD EPYC), summing to 29 s.", "Together these used 7.1 vCPU-minutes."]}}